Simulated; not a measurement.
{"formula": "SrCa2Ge4", "space_group": "Immm", "property": "optical response and colour of a metal", "method": {"name": "r²SCAN", "program": "dft", "known_error": "In our tests on 21 metals, its reflectance near 633 nm missed the measured one by 4 percentage points in the median, but by 19 to 28 in copper, TiN and AuAl₂, and in an earlier test by 38 in VN."}, "notes": ["The spectrum is that of independent particles, without local fields or spin–orbit coupling. The free electrons' damping isn't calculated, but taken as 0.1 eV. The transitions between bands are smeared by 0.1 eV, and their lifetimes, which would smooth peaks and dips, are left out.", "A reflectance is a flat surface's at normal incidence, and the colour is that of its mirror reflection in daylight. They and ε are means over polarisations. The film is free-standing and has that mean ε, and the sunlight is AM1.5G. The sphere is far smaller than the wavelength, and a value for a range is a mean over photon energy. The dip is the lowest clear local minimum from 390 to 750 nm, and its place is only rough.", "The lowest plasmon is taken as the first energy at which ε₁ rises through zero with an ε₂ under 2, or under 5 if that zero is sharp. The strongest peak of energy loss can lie far higher. Over 8 eV ε₁ often grazes zero, so the plasmon can be many eV wide, and another zero could have counted. Its energy hasn't been tested against measurement."], "structure": {"cell": {"a": 4.063, "b": 4.619, "c": 18.599}, "sites": [["Sr", "2a", 0, 0, 0], ["Ca", "4j", 0.5, 0, 0.1827], ["Ge", "4i", 0, 0, 0.4283], ["Ge", "4j", 0.5, 0, 0.3464]], "relaxed_in": "r²SCAN", "starting_structure": "a calculated one from the Alexandria database"}, "values": {"unscreened_plasma_energy_of_free_electrons_eV": 3.62, "least_unscreened_plasma_energy_over_polarisations_eV": 2.47, "polarisation_of_plasmon_and_onset": "along a", "lowest_plasmon_eV": 13.27, "interband_onset_eV": null, "reflectance_percent": {"450 nm": 44, "550 nm": 36, "633 nm": 32, "650 nm": 30}, "permittivity_at_633_nm": {"ε1": 8.5, "ε2": 8.5}, "dip_in_reflectance": {"wavelength_nm": 720, "reflectance_percent": 23}, "interband_ε2": {"0.5 eV": 17, "0.75 eV": 20, "1 eV": 15, "1.25 eV": 11, "1.5 eV": 9.2, "2 eV": 8.6, "3 eV": 15, "5 eV": 6.8}, "colour_CIELAB": {"L*": 66, "a*": -1, "b*": -9, "C*": 9}, "sunlight_absorbed_by_an_opaque_piece_percent": 56, "daylight_through_a_10_nm_film_percent": 38, "width_of_hyperbolic_range_eV": 0.0, "absorption_of_a_small_sphere_in_water_um2_per_um3": {"400 to 700 nm": 9.6, "700 to 1350 nm": 12}, "mean_interband_ε2_from_800_to_2500_nm": 15}, "ground_state": {"method": "r²SCAN", "program": "dft", "energy_above_hull_meV_per_atom": 33, "magnetic_order": "none"}, "notes_on_the_results": {"notes": ["The free electrons' plasma energy is 3.62 eV (4.9 along a, 3.1 along b and 2.5 along c). The plasmon is given for light polarised along a, where the crystal conducts best. That polarisation's ε₁ first rises through zero at 1.49 eV, but with an ε₂ of 6.7 that is too damped to count as a plasmon. The lowest zero that is sharp, or has little loss, is the plasmon at 13.27 eV. By axis, the lowest plasmons are: none under 8 eV (a zero at 1.49 eV is too damped) along a, 1.52 eV along b and none under 8 eV (a zero at 0.38 eV is too damped) along c.", "Up to 8 eV, the mean ε₂ of the transitions between bands has local peaks of 21 at 0.7 eV and 17 at 2.8 eV. For light polarised along a, the ε₂ of the transitions between bands is already over 1 at 0.3 eV, the lowest energy that is looked at, so no onset is given. A clear window, in which it stays under 1 just above the plasmon, is looked for only where the plasmon lies under 5 eV.", "At 633 nm, by axis, ε is 8.7 + 8.9i along a, 5.3 + 1.8i along b and 11 + 15i along c. Depending on the polarisation, it reflects 35% along a, 17% along b and 43% along c, a contrast of 26 points.", "Between 0.5 and 5 eV, a small sphere of it in water absorbs with its most prominent peak at 1.38 eV, where its cross-section for each volume is 24 μm² per μm³ and ε is −2.7 + 2.8i for the polarisation that absorbs most. By 5 eV that cross-section has risen further, to 74. The sphere's plasmon needs ε₁ near −3.5 and a small ε₂.", "From 2.91 eV to 4.60 eV, ε₁ is negative for one polarisation and positive for another, and that is the widest of several such stretches. But to count as hyperbolic it has to be larger in size than ε₂ in both, and no such range is 0.05 eV wide. Within that stretch it comes nearest at 3.91 eV, where ε is −6.4 + 12i along a, 5.9 + 11i along b and −4.5 + 13i along c."]}, "run_times": {"this_property": ["r²SCAN single point with independent-particle optics (7 atoms, 392 k-points, 196-point k-mesh for the optics, 108 bands, k·p interpolation between the k-points): 58 s on 4 vCPUs (AMD EPYC)."]}}